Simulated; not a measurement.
{"formula": "Na3Sc2USe6", "space_group": "C2/m", "property": "band gap", "method": {"name": "HSE06, without phonons or spin–orbit coupling", "program": "dft", "known_error": "We have no test on such magnets, and in our tests on four magnetic dioxides of actinides HSE06 missed the measured gap by 0.3 eV on average."}, "notes": ["The least direct gap is taken within one spin.", "HSE06's band edges were sought on its k-mesh, at points where the ground state's bands lie at or near their edges, and where its own levels pointed to a narrower gap. So a place that symmetry doesn't fix is usually taken from those bands, and is only rough.", "HSE06 with spin–orbit coupling isn't set up here for magnets.", "Spin–orbit coupling, which is left out, splits a partly filled f shell, and may change this gap markedly.", "Coordinates of k are in the reciprocal axes of the conventional cell.", "The remaining notes are on the crystal's structure and ground state.", "A partly filled 5f shell has several states in r²SCAN, and a calculation can end in one that is up to 0.1 eV per atom above the lowest, with another gap and another ranking of the magnetic orders.", "The ground state's moments on uranium are the spins alone, without the orbital moments that spin–orbit coupling brings. The real moments on uranium, and their order, may be quite different, or they may vanish.", "r²SCAN puts the filled 5f levels of uranium too high and the empty ones too low, so the real gap may be much wider than r²SCAN's.", "r²SCAN can choose the wrong magnetic order, or give one to a crystal that really has none."], "structure": {"cell": {"a": 6.998, "b": 12.131, "c": 7.301, "beta": 108.75}, "sites": [["Na", "2a", 0, 0, 0], ["Na", "4g", 0, 0.3365, 0], ["Sc", "4h", 0, 0.1673, 0.5], ["U", "2d", 0, 0.5, 0.5], ["Se", "4i", 0.2237, 0, 0.7256], ["Se", "8j", 0.2513, 0.3241, 0.725]], "relaxed_in": "r²SCAN", "starting_structure": "a calculated one from the Alexandria database"}, "values": {"band_gap_eV": 0.88, "gap_type": "indirect", "valence_top_at": "near k = (0.67, 0, −0.15)", "conduction_bottom_at": "zone-boundary point k = (0, 1, 0)", "least_direct_gap_eV": 0.97, "least_direct_gap_at": "zone-boundary point k = (0, 1, 0)", "band_gap_with_spin_orbit_eV": null}, "ground_state": {"method": "r²SCAN", "program": "dft", "energy_above_hull_meV_per_atom": 13, "band_gap_eV": 0.11, "band_gap_with_spin_orbit_eV": 0.0, "magnetic_order": "ferromagnetic"}, "notes_on_the_results": {"notes": ["Both edges belong to the majority spin."]}, "run_times": {"this_property": ["HSE06 single point with band energies, 3 runs (12 atoms, 3×3×3 k-mesh, spin-polarised): from 5.4 min to 8.6 min (both of those: bands at 8 k-points) on 16 vCPUs, summing to 20 min.", "PBEsol+U single point, 2 runs (12 atoms, 12 k-points, spin-polarised): 14 to 57 s each on 4 vCPUs (Intel Xeon).", "PBEsol+U search for the lowest filling of the orbitals (12 atoms, 12 k-points, spin-polarised, light settings): 75 s on 4 vCPUs (AMD EPYC).", "Together these used 5.5 vCPU-hours."]}}